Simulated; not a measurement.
{"formula": "SrVTeO6", "space_group": "P312", "property": "dielectric response", "method": {"name": "r²SCAN finite displacements for the vibrations and the Born charges, by forces and Berry phases, and HSE06 perturbation theory for the electronic permittivity, at 0 K, in its magnetic order and averaged over that order's domains", "program": "dft", "known_error": "In our tests of this method on magnetic insulators in which HSE06 gave a value, most of them with a U, the electronic permittivity was typically 5% from the measured one (12 crystals, whose mean errors reached 10%), and the static one typically 7% (15, many measured at room temperature, whose mean errors reached 21%)."}, "notes": ["Perturbation theory here doesn't take r²SCAN with spin, so the electronic permittivity is HSE06's, on the same structure.", "The indices and the reflectance, at normal incidence, hold well below the gap and above the vibrations, and the polarisability is by Clausius and Mossotti's relation. A single permittivity is a mean over directions, and the single index and the reflectance follow from the mean electronic permittivity. The principal indices are listed lowest first, and the birefringence is their spread.", "Tensors have x along a and y in the plane of a and b, and a Born tensor is that of the atom at its site's listed position, with a row for each direction of the field.", "The listed frequencies are harmonic, at Γ and transverse, with each degenerate set given once. Stability away from Γ wasn't calculated.", "The static permittivity is for a cell that keeps its shape, so it leaves out any part from a piezoelectric strain.", "The values leave out spin–orbit coupling.", "The remaining notes are on the crystal's structure and ground state.", "r²SCAN can choose the wrong magnetic order, or give one to a crystal that really has none."], "caution": "Some of these results are doubtful; see the notes after them.", "structure": {"cell": {"a": 5.165, "c": 5.351}, "sites": [["Sr", "1a", 0, 0, 0], ["V", "1d", "1/3", "2/3", 0.5], ["Te", "1f", "2/3", "1/3", 0.5], ["O", "6l", 0.388, 0.0004, 0.7026]], "relaxed_in": "r²SCAN", "starting_structure": "a calculated one, made by putting other elements into a structure from the Materials Project or the Crystallography Open Database and relaxing it with the learned potential PET-OMat"}, "values": {"static_permittivity": 11.8, "electronic_permittivity": 3.66, "ionic_permittivity": 8.16, "refractive_index": 1.91, "principal_refractive_indices": [1.714, 2.006, 2.006], "birefringence": 0.293, "reflectance_below_the_gap": 0.098, "electronic_polarisability_Å3_per_formula_unit": 13.9, "static_permittivity_tensor": [[14.1, 0, 0], [0, 14.1, 0], [0, 0, 7.31]], "electronic_permittivity_tensor": [[4.03, 0, 0], [0, 4.03, 0], [0, 0, 2.94]], "born_charges_e": [{"site": "Sr", "mean": 2.73, "tensor": [[2.46, 0, 0], [0, 2.46, 0], [0, 0, 3.28]]}, {"site": "V", "mean": 4.09, "tensor": [[4.8, 0, 0], [0, 4.8, 0], [0, 0, 2.67]]}, {"site": "Te", "mean": 4.9, "tensor": [[6.1, 0, 0], [0, 6.1, 0], [0, 0, 2.5]]}, {"site": "O", "mean": -1.95, "tensor": [[-1.59, 0.26, 0.43], [0.14, -2.86, -0.46], [0.48, -0.2, -1.41]]}], "infrared_active_frequencies_cm-1": [122, 139, 162, 213, 261, 279, 336, 414, 496, 567, 569, 636, 690], "permittivity_that_each_adds": [1.66, 1.03, 0.0, 0.16, 0.1, 0.06, 3.13, 0.84, 0.55, 0.08, 0.25, 0.25, 0.04], "other_optical_frequencies_cm-1": [289, 641, 690], "highest_polar_longitudinal_frequency_cm-1": 729}, "ground_state": {"method": "r²SCAN", "program": "dft", "energy_above_hull_meV_per_atom": 22, "magnetic_order": "antiferromagnetic"}, "notes_on_the_results": {"notes": ["Of the 8.16 that the ions add to the mean permittivity, 3.13 comes from the vibration at 336 cm⁻¹ (kinetic energy 67% O and 29% V), 1.66 from that at 122 cm⁻¹ (75% Sr and 12% Te) and 1.03 from that at 139 cm⁻¹ (65% Sr, 24% O and 10% Te). The polar vibrations' mean frequency, weighted by what each adds and taken over inverse squares, is 198 cm⁻¹.", "The lowest optical vibration's kinetic energy is 75% Sr and 12% Te, and the highest one's 93% O.", "Where the gap without exact exchange is narrow or closed, as it is here, HSE06's electronic permittivity can be far off.", "For comparison, the crystal was relaxed again and calculated wholly in PBEsol, with a U of 2.4 eV on V. Its volume there is 0.4% smaller. Its gap on the k-mesh is then 1.34 eV. That gives a mean electronic permittivity of 4.34 and a static one of 13.0, with the lowest vibration at 118 cm⁻¹. That relaxation, and any run in PBEsol with phonons or Berry phases, count in this record's times, but not in its values.", "The remaining notes are on the crystal's structure and ground state.", "Without a U, the gap in r²SCAN of a compound with moments on an open d shell can be several times too narrow."]}, "run_times": {"this_property": ["r²SCAN finite-difference Γ-point phonons with their ground state (18 atoms, 96 k-points, spin-polarised): 7.7 min on 16 vCPUs (AMD EPYC).", "r²SCAN single point with Berry-phase polarisation, 3 runs (18 atoms, 175 k-points, spin-polarised): 10 to 43 s each on 16 vCPUs (AMD EPYC), summing to 90 s.", "r²SCAN single point with Berry-phase polarisation, 25 runs (18 atoms, 175 k-points, spin-polarised): 78 s to 11 min each on 4 vCPUs, summing to 71 min.", "HSE06 single point (18 atoms, 36 k-points, spin-polarised): 47 s on 16 vCPUs (AMD EPYC).", "HSE06 DFPT permittivity and Born charges with their ground state (18 atoms, 36 k-points, further k-points of its own for the field's response, spin-polarised): 2.8 min on 32 vCPUs (AMD EPYC).", "PBEsol+U single point, 5 runs (18 atoms, spin-polarised): from 8 s (24 k-points, light settings) to 40 s (175 k-points) on 4 vCPUs, summing to 89 s.", "PBEsol+U search for the lowest filling of the orbitals, 2 runs (18 atoms, 12 k-points, spin-polarised, light settings): 6 to 56 s each on 4 vCPUs (Intel Xeon 6975P-C).", "PBEsol+U relaxation (18 atoms, 36 k-points, spin-polarised, 6 steps): 55 s on 4 vCPUs (Intel Xeon Platinum 8259CL).", "PBEsol+U single point with band energies, 2 runs (18 atoms, 175 k-points, spin-polarised): 39 s (bands at 29 k-points) and 1.8 min (bands at 80 k-points) on 4 vCPUs (Intel Xeon).", "PBEsol+U DFPT Γ-point phonons, permittivity and Born charges with their ground state (18 atoms, 96 k-points, further k-points of its own for the field's response, spin-polarised): 10 s on one H100 GPU.", "Together these used 9.3 vCPU-hours and 10 s of an H100."]}}